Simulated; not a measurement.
{"formula": "MoN", "space_group": "P6_3mc", "property": "the thermal expansion, the Grüneisen parameter, and the volume and bulk modulus when warm", "method": {"name": "quasi-harmonic phonons, starting from the crystal as relaxed in r²SCAN", "program": "The DFT code; the learned potential PET-OMAD; the learned potential PET-MAD; the learned potential PET-OMat", "settings": {"functional": "PBEsol", "axes": false}, "run_in": "PBEsol", "by_quantity": ["bulk modulus: PBEsol, Reuss's bound at 300 K, on the crystal relaxed again in that", "Grüneisen parameter: PBEsol, quasi-harmonic to first order, at 300 K, on the crystal relaxed again in that", "heat capacity: PBEsol, quasi-harmonic to first order, at constant pressure, with the electrons' part, if any, at 300 K, on the crystal relaxed again in that", "linear thermal expansion: PBEsol, quasi-harmonic to first order, at 300 K, on the crystal relaxed again in that; a mean over directions", "mean linear thermal expansion: PBEsol, quasi-harmonic to first order, on the crystal relaxed again in that; a mean over directions"], "in_general": "Phonons at a few wavevectors are calculated with the crystal pulled and pushed, after relaxing it in the chosen functional. Grüneisen's relation gives the expansion, at the volume of 0 K. Further anharmonicity and magnetic disorder are left out. For 50 simple crystals at 300 K, PBEsol and r²SCAN were typically 5–10% off measurement, and one time in ten a quarter off (Adachi, 2009; Corruccini and Gniewek, 1961; others). The DFT code gives the forces and stresses. Our own scripts take the compliance and the phonons by finite differences, and sum over the modes. Learned potentials, on structures that they relaxed, usually guide the choice of wavevectors and swelling.", "caveats": ["This first-order formula was chosen here over the full quasi-harmonic one because it matched measured expansions better, and this crystal may have been among those compared."]}, "caution": "Some of these results are doubtful; see the notes after them.", "values": {"mean_linear_thermal_expansion_at_300_K_by_PBEsol_in_10⁻⁶/K": 5.2, "mean_linear_thermal_expansion_from_300_to_1000_K_by_PBEsol_in_10⁻⁶/K": 6.3, "mean_Grüneisen_parameter_at_300_K_by_PBEsol": 1.7, "thermal_pressure_coefficient_at_300_K_by_PBEsol_in_MPa/K": 5.53, "Reuss_bulk_modulus_at_300_K_by_PBEsol_in_GPa": "348.5 (and 360.5 at 0 K without vibrations)", "heat_capacity_at_constant_pressure_at_300_K_by_PBEsol_in_J/(K·mol_of_atoms)": 19.5, "volume_at_300_K_with_vibrations_by_PBEsol_in_Å³_per_atom": "9.9 (and 9.83 without them)", "mean_linear_thermal_expansion_at_300_K_in_the_full_quasi-harmonic_approximation_by_PBEsol_in_10⁻⁶/K": 5.4, "share_of_the_positive_part_of_the_expansion_at_300_K_that_modes_with_a_negative_Grüneisen_parameter_cancel_by_PBEsol_in_%": 0}, "structure": {"cell": {"a": 5.737, "c": 5.638}, "sites": [["Mo", "2a", 0, 0, 0], ["Mo", "6c", 0.4858, 0.5142, 0.0066], ["N", "2b", "1/3", "2/3", 0.7313], ["N", "6c", 0.1665, 0.8335, 0.263]], "relaxed_in": "r²SCAN", "starting_structure": "a measured one from the Crystallography Open Database"}, "notes_on_the_results": {"notes": ["Thermal expansion, quasi-harmonic to first order, in the DFT code with PBEsol, after relaxing the crystal again in that method, to 9.83 Å³ per atom. The phonons are frozen waves at 2 special wavevectors, in supercells of up to 64 atoms, with the crystal pulled and pushed by up to 0.8%. As a check, a set that samples the zone more coarsely (2 special wavevectors, in supercells of up to 32 atoms) gives a mean coefficient of 5.2 × 10⁻⁶/K and a mean Grüneisen parameter of 1.68. Both sets were chosen from the lattice alone, since none of the learned potentials could guide the choice.", "At 300 K the mean linear coefficient is 5.2 × 10⁻⁶/K. The mean coefficient is 2.0 at 100 K, 4.0 at 200 K, 5.9 at 400 K, 6.2 at 500 K, 6.5 at 700 K, 6.7 at 1000 K and 6.8 at 1300 K, and averages 6.3 from 300 to 1000 K. The modes and the stiffness are kept as at 0 K, so a real crystal's coefficient usually rises further when hot.", "At 300 K the coefficient is the mean Grüneisen parameter, 1.70, times the heat capacity, 3.25 J/(K cm³), over three times the bulk modulus, 352.3 GPa by Reuss's bound, all at the volume that zero-point motion gives at 0 K. The first two multiply to the thermal pressure coefficient, by which the pressure rises at fixed volume: 5.53 MPa/K. The full quasi-harmonic approximation, which lets the crystal soften as it swells and here, as a simplification, takes each frequency as a straight line in the strain, gives 5.4 × 10⁻⁶/K, which is no surer.", "The lower half of the modes, at 198 cm⁻¹ on average and with 97% of their kinetic energy on Mo, have a Grüneisen parameter of 1.57, and add 2.9 × 10⁻⁶/K to the mean coefficient. For the upper half (528 cm⁻¹, 97% on N) those are 1.97 and 2.3. In the coarser set of wavevectors the parameters differ from these by up to 0.04, and the frequencies by up to 3%. Modes with a negative Grüneisen parameter cancel under 1% of what the rest adds. In the coarser set that share is 0%.", "Zero-point motion changes the static crystal's volume by +0.54%, and warming to 300 K by a further +0.26%, which makes 9.90 Å³ per atom. That takes the bulk modulus from the static crystal's 360.5 GPa to 348.5. The heat capacity at 300 K is 19.3 J/(K·mol of atoms) at constant volume, and 19.5 at constant pressure. Of each, 0.3 is the electrons'.", "The calculated modes' frequencies follow, in cm⁻¹ at the volume of 0 K, with each one's Grüneisen parameter under an even pressure in brackets. At q = (0, 0, 1/4), which stands for 25.0% of the zone: 78 (2.11), 2 × 79 (2.00), 2 × 81 (6.66), 112 (3.67), 2 × 115 (1.52), 131 (1.51), 2 × 165 (0.60), 2 × 173 (0.57), 2 × 183 (1.03), 200 (0.80), 203 (0.38), 2 × 208 (1.54), 248 (0.34), 266 (1.20), 2 × 273 (1.09), 309 (1.40), 2 × 457 (2.34), 2 × 458 (2.88), 471 (2.74), 476 (2.04), 2 × 482 (1.82), 508 (2.00), 513 (1.92), 2 × 516 (1.74), 516 (2.17), 2 × 534 (1.56), 2 × 553 (1.53), 2 × 581 (1.56), 587 (1.42), 588 (1.95), 2 × 606 (1.67), 635 (1.62). At q = (1/2, 0, 1/4), which stands for 75.0% of the zone: 95 (3.85), 143 (1.78), 152 (1.16), 158 (1.58), 158 (1.38), 160 (2.26), 183 (−0.16), 186 (1.46), 190 (1.64), 191 (1.73), 191 (2.13), 195 (1.59), 211 (1.52), 211 (1.42), 219 (1.28), 222 (1.81), 229 (1.31), 231 (1.37), 253 (0.95), 260 (0.81), 272 (1.17), 275 (1.08), 296 (1.36), 298 (1.30), 445 (2.75), 452 (2.58), 452 (2.46), 458 (2.59), 473 (2.31), 480 (2.46), 482 (1.95), 497 (1.97), 497 (2.16), 498 (1.96), 518 (1.72), 523 (1.78), 523 (1.75), 535 (1.61), 544 (1.95), 558 (1.87), 576 (1.57), 577 (1.57), 579 (1.56), 579 (1.75), 594 (1.63), 596 (1.46), 611 (1.58), 614 (1.49). Here q is in the reciprocal axes of the conventional cell.", "In DFT the crystal is stable at the wavevectors that were calculated, at the volume that it has at rest. The electrons are smeared by 0.25 eV, which can hide an instability that comes from states near the Fermi level. But in the learned potentials PET-OMAD, PET-MAD and PET-OMat, which relax the structure in place of DFT, the crystal has imaginary modes of 97i, 172i and 65i cm⁻¹ at rest or under a slight strain. None of the distortions that DFT tried, frozen in with nothing relaxed, lowers its energy noticeably. If it has a very soft mode after all, DFT's wavevectors miss what that adds. Left out are defects, melting and other changes of phase, and any anharmonicity beyond the modes' shift with strain."], "on_the_method": {"caveats": ["In DFT the crystal is stable at the wavevectors that were calculated, at the volume that it has at rest. The electrons are smeared by 0.25 eV, which can hide an instability that comes from states near the Fermi level. But in the learned potentials PET-OMAD, PET-MAD and PET-OMat, which relax the structure in place of DFT, the crystal has imaginary modes of 97i, 172i and 65i cm⁻¹ at rest or under a slight strain."]}}, "run_times": {"this_calculation": ["PBEsol single point, 21 runs (16 atoms): from 4 s (4×4×4 k-mesh) to 94 s (9×9×9 k-mesh) on 4 vCPUs, summing to 6.7 min.", "PBEsol single point, 85 runs: from 18 s (32 atoms, 405 k-points) to 3.6 min (64 atoms, 60 k-points) on 16 vCPUs, summing to 78 min.", "PBEsol relaxation (16 atoms, 7×7×7 k-mesh, 9 steps): 15 s on 16 vCPUs (Intel Xeon).", "PBEsol relaxation (16 atoms, 9×9×9 k-mesh, 5 steps): 32 s on 4 vCPUs (Intel Xeon 6975P-C).", "The learned potential PET-OMAD, relaxation, and quasi-harmonic phonons in supercells (16-atom unit cell): 86 s on 4 vCPUs (AMD EPYC).", "The learned potential PET-MAD, relaxation, and quasi-harmonic phonons in supercells (16-atom unit cell): 1.7 min on 4 vCPUs (AMD EPYC).", "The learned potential PET-OMat, relaxation, and quasi-harmonic phonons in supercells (16-atom unit cell): 75 s on 4 vCPUs (AMD EPYC).", "The learned potential PET-MAD, search for soft phonons and shears in small supercells, with nothing relaxed (16-atom unit cell, 4 irreducible q-points): 34 s on 4 vCPUs (AMD EPYC).", "The learned potential PET-OMat, search for soft phonons and shears in small supercells, with nothing relaxed (16-atom unit cell, 4 irreducible q-points): 26 s on 4 vCPUs (AMD EPYC).", "Together these used 22 vCPU-hours."]}}